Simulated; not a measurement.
{"property": "adsorption energy", "adsorbate": "SOCl2", "adsorbate_name": "thionyl chloride", "adsorbate_formula": "Cl2OS", "surface": "α-cristobalite SiO₂(101) with 4.9 single silanols per nm²", "series": ["Adsorption of chlorinating gases on α-cristobalite SiO₂(101) with 4.9 single silanols per nm², changing the gas", "Adsorption of compounds of S on α-cristobalite SiO₂(101) with 4.9 single silanols per nm², changing the ligands", "Adsorption of SOCl2 on hydroxylated crystalline oxides, changing the oxide", "Adsorption of SOCl2 on hydroxylated SiO₂, changing its form and face", "Adsorption of SOCl2 on the metals, nitrides and oxides that meet in selective deposition, changing the surface"], "definition": "The energy of the slab with one adsorbate, less those of the relaxed clean slab and the free adsorbate, so that a negative one means binding. It has no zero-point, thermal or spin–orbit term.", "method": "Plane-wave PAW DFT, with a dipole correction and Gaussian smearing of 0.01 eV, extrapolated to none. r²SCAN+rVV10 relaxed the slabs at a cutoff of 570 eV with the Γ point. rev-vdW-DF2, RPBE-D3, HSE06-D3 and ωB97M-V are self-consistent single points on those structures, at 510 eV (570 for ωB97M-V). D3 is the dftd3 library's, with zero damping for RPBE and Becke–Johnson damping for HSE06. The free adsorbate is in a box, at Γ. The DFT code's cutoffs are the middle of a smooth edge, and its single points have its search for lower electronic states. The slab's runs have no spin, and that with the adsorbate was tested for a magnetic state.", "slab": "The slab was cut from the bulk crystal, with two sheets of tetrahedra. Its lowest layers are held at the bulk's places, and their cut bonds are capped with H. Its top was annealed with the learned potential PET-MAD-S 1.6, and r²SCAN+rVV10 then chose among several forms. Its cell has 64 O, 32 Si and 16 H, and one adsorbate on one side, which is 0.61 per nm².", "search": "The learned potential PET-MAD with D3 and another learned potential proposed poses from 208 starts and 48 further moves. DFT took a few steps in 10 trials, and went on to relax 4. The search was for the whole molecule, and didn't look for its reactions, whose products may lie much lower. Starts were put in contact, so a barrier may lie between the gas and a structure here.", "known_errors": "Against 14 measured energies of small molecules on hydroxylated silica, r²SCAN+rVV10 failed our check. It missed them by 0.51 eV on average (95% of their mean), mostly binding too strongly, and changes between like cases by 0.30 eV (326%). The other methods' errors in the energies were 83% in rev-vdW-DF2, 78% in RPBE-D3, 101% in HSE06-D3 and 93% in ωB97M-V. All but one of those cases set a powder against the best site of a small patch of glass, which has deep hollows and strained Si. They leave out additions across a Si–O bond, by a rule made after the first results. On quartz, the one crystal, r²SCAN+rVV10's error was 5%. None of those adsorbates had Cl. In 76 adsorptions of molecules on silicon and, less often, its oxide and nitride, mostly weak ones, the mean differences from our values corrected to CCSD(T) were 8% (0.05 eV) for r²SCAN+rVV10, 10% for rev-vdW-DF2, 12% for ωB97M-V, 15% for RPBE-D3 and 17% for HSE06-D3. In 70 random cases, two searches that were at least as thorough as this one differed by over 0.05 eV in five (by up to 1.2 eV, or about 50%), and in a sixth only one of them found a minimum with the molecule whole. So a lower structure is missed in a few per cent or more. In 25 cases, 1.3 to 2 times the area moved the energy by 0.02 eV on average (1%), and 0.19 at most. In 27 cases on nine crystalline faces, a slab half as thick again moved it by 0.01 eV on average (1%) and 0.08 at most, but on rutile TiO₂(110) the thickness moved it by up to 0.3 eV (12%).", "adsorption_energy_eV": {"r²SCAN+rVV10": -0.53, "rev-vdW-DF2": -0.44, "RPBE-D3": -0.39, "HSE06-D3": -0.58, "ωB97M-V": -0.56}, "agreement": "The 5 functionals agree on the sign. They span 0.19 eV, or 36% of r²SCAN+rVV10's value.", "log10_of_the_desorption_rate_per_s": {"about": "Only an estimate, which takes the binding energy for the barrier. Its prefactor of 1e16 per second is assumed, and could be off by two or three powers of ten. Each 0.1 eV of error in the energy is about another, and r²SCAN+rVV10 mostly binds too strongly, so the true rate is probably higher, and may lie outside the range. A reaction may come first.", "150 °C": {"r²SCAN+rVV10": 10, "range_over_the_functionals": [9, 11]}, "300 °C": {"r²SCAN+rVV10": 11, "range_over_the_functionals": [11, 13]}}, "in_r²SCAN+rVV10": {"geometry": {"about": "A bond here is a distance within 0.4 Å of the sum of two covalent radii, or 0.3 Å with H.", "binding": "No atom of it is within bonding distance of the surface. It accepts 2 hydrogen bonds.", "hydrogen_bonds_ang": [{"surface O–H···O": 1.89}, {"surface O–H···O": 2.13}], "height_of_its_lowest_Cl_over_the_outermost_O_ang": 1.09, "its_most_changed_bonds_free_and_adsorbed_ang": {"S–Cl": [[2.093, 2.07], [2.094, 2.084]], "S–O": [[1.437, 1.451]]}, "largest_move_in_the_slab_but_for_H_ang": {"O": 0.32}, "shortest_distance_to_its_periodic_images_ang": 10.88}, "parts_of_the_energy_eV": {"straining_the_slab": 0.11, "straining_the_adsorbate": 0.01, "joining_the_two_in_those_shapes": -0.65}, "rVV10's_term_within_the_whole_eV": -0.2, "bader_charges_e": {"net_on_the_adsorbate's_atoms": 0.01, "at_its_closest_bonds_before_and_after": {"surface H (which had bonds to 1 O)": [0.62, 0.64], "adsorbate O (which had bonds to 1 S)": [-1.23, -1.28]}}, "dipole_of_the_free_adsorbate_debye": 1.26, "shift_of_the_vacuum_level_on_adsorption_eV": -0.26, "vibrations": {"about": "Harmonic and unscaled. The slab is fixed. Modes against the surface are rough, and those under 100 cm⁻¹ aren't listed.", "free_per_cm": [1265, 490, 441, 338, 281, 184], "adsorbed_per_cm": [1208, 495, 457, 361, 299, 196, 122], "change_of_zero_point_energy_on_adsorption_eV": 0.02}, "other_relaxed_structures": [{"binding": "No atom of it is within bonding distance of the surface. It accepts 1 hydrogen bond.", "energy_from_the_same_zero_eV": -0.53}, {"binding": "No atom of it is within bonding distance of the surface. It accepts 1 hydrogen bond.", "energy_from_the_same_zero_eV": -0.46}, {"binding": "No atom of it is within bonding distance of the surface. It accepts 2 hydrogen bonds.", "energy_from_the_same_zero_eV": -0.44}], "structure": {"about": "In Å, from the slab's nearest atom, with z along the outward normal.", "cell_ang": [[12.857, 0.0, 0.0], [-2.052, 12.692, 0.0], [0.0, 0.0, 29.0]], "adsorbate": ["S 2.38 -0.93 1.61", "O 1.11 -1.19 0.96", "Cl 1.93 0.08 3.38", "Cl 3.26 0.65 0.59"], "nearest_atoms_of_the_slab": ["H 0.00 0.00 0.00", "H 0.47 -2.72 -0.38", "O -0.59 0.60 -0.47", "O 3.34 -2.70 -0.49", "O -0.33 -3.04 -0.80", "O 4.83 -1.00 -1.88", "O 2.23 -1.14 -2.28", "H 3.48 -3.65 -0.44", "O 3.60 2.36 -2.55", "O 1.08 2.21 -1.84", "Si 3.57 -2.00 -1.95", "O 5.37 3.39 -0.84"]}}, "orbital_levels_from_the_vacuum_eV": {"about": "A thin slab's edges differ from a thick crystal's, and may be those of either face. An empty level within 1.2 eV of the vacuum is left out.", "r²SCAN+rVV10": {"clean_slab_over_the_whole_zone": {"highest_filled": -8.31, "lowest_empty": -1.59}, "free_adsorbate": {"highest_filled": -7.91, "lowest_empty": -3.48}, "with_the_adsorbate_on_the_mesh": {"highest_filled": -7.99, "lowest_empty": -3.58, "shares_of_those_on_the_adsorbate": [0.0, 0.96]}}, "HSE06": {"clean_slab_over_the_whole_zone": {"highest_filled": -9.17, "lowest_empty": -1.4}, "free_adsorbate": {"highest_filled": -8.53, "lowest_empty": -3.15}, "with_the_adsorbate_on_the_mesh": {"highest_filled": -8.73, "lowest_empty": -3.19, "shares_of_those_on_the_adsorbate": [0.91, 0.95]}}}, "runs_below": "They are those on the slab with its adsorbate, and any that ran out of memory. The references' had like inputs, and are left out with their warnings. The first steps were stopped after six on purpose, which the DFT code can call a failure.", "run_times": ["relaxations with a learned potential, and not DFT (116 atoms): 27 s on one shared H100.", "search for poses with the learned potential PET-MAD-S 1.6.0 and D3 (116 atoms): 879 s on 16 vCPUs (Intel Xeon).", "r²SCAN+rVV10 first steps from several poses in the DFT code, 3 runs (116 atoms): 104 to 303 s each on 8 vCPUs (AMD EPYC).", "r²SCAN+rVV10 relaxation, 4 runs (116 atoms): 80 to 302 s each on 8 vCPUs (AMD EPYC).", "r²SCAN+rVV10 forces at displaced structures, for vibrations, in the DFT code (116 atoms): 1,141 s on 8 vCPUs (Intel Xeon).", "r²SCAN+rVV10 single point, 4 runs (116 atoms): 156 to 241 s each on 8 vCPUs (AMD EPYC, Intel Xeon).", "rev-vdW-DF2 and RPBE single points (116 atoms): 34 s on 8 vCPUs (AMD EPYC).", "HSE06 single point (116 atoms): 15 s on one H200.", "ωB97M-V single point (116 atoms): 29 s on one H200."]}